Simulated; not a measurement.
{"formula": "Mn4GaGeC2", "space_group": "P-6m2", "property": "orbital make-up of the electronic states", "method": {"name": "r²SCAN, with Löwdin's projections of the states", "program": "our DFT code", "known_error": "In our tests on 61 crystals, our DFT code and VASP agreed within 0.05 eV on a centre and 1 point on a share nine times in ten, but another choice of orbitals often changes a share by 10 to 60% of itself, and typically moves a centre by 0.1 eV, or by 0.3 for an early metal's d and 0.7 for a metal's p."}, "notes": ["Our DFT code projects the states on free atoms' orbitals, made orthogonal by Löwdin's method, and our own script averages over energy, so counts and shares are approximate.", "A shell's centre is the mean energy of the middle 80% of its filled states, over all its element's atoms, and its marks are the means around their 10% and 90% points. Its count includes its share of the bonds, so a formally empty shell has one too.", "Energies are from the Fermi level, and states are counted down to −12 eV, or −17 for Ga 4s, Ga 4p, Ge 4s, Ge 4p and C 2p. A shell may have gaps between its marks, so its centre is a mean and needn't be a level. Weight in a distant band can pull a mark far out, and the centre too.", "Densities of states are of both spins, and are converged to about 5%, except beside narrow peaks and in dips. Those at the Fermi level are averaged over about 0.1 eV, so beside a steep edge they take in its tail.", "The rest of the states lies in shells that aren't named, such as most elements' outer s, or in no orbital, as between the atoms. Most metals' empty p shells aren't projected on, so their neighbours' counts and shares take in part of that weight.", "The remaining notes are on the crystal's structure and ground state.", "r²SCAN can give a metal moments that are too large, or that the real one lacks, and can choose the wrong order."], "caution": "The crystal's structure or ground state is in some doubt; see the notes after the results.", "values": {"filled_shells": {"Mn 3d": {"electrons_per_atom": 5.7, "centre_eV": -2.84, "lower_mark_eV": -5.6, "upper_mark_eV": -0.7}, "Ga 4s": {"electrons_per_atom": 1.2, "centre_eV": -6.69, "lower_mark_eV": -9.8, "upper_mark_eV": -3.1}, "Ga 4p": {"electrons_per_atom": 2.3, "centre_eV": -3.7, "lower_mark_eV": -8.4, "upper_mark_eV": -1.0}, "Ge 4s": {"electrons_per_atom": 1.5, "centre_eV": -9.34, "lower_mark_eV": -12.1, "upper_mark_eV": -4.6}, "Ge 4p": {"electrons_per_atom": 2.9, "centre_eV": -4.24, "lower_mark_eV": null, "upper_mark_eV": -1.2}, "C 2p": {"electrons_per_atom": 3.4, "centre_eV": -5.22, "lower_mark_eV": -7.0, "upper_mark_eV": -2.8}}, "states_at_the_fermi_level_per_eV_per_atom": 0.27, "mean_states_per_eV_per_atom_in_ranges_from_the_fermi_level": {"−1.5 to 0 eV": 0.52, "−0.3 to 0 eV": 0.34, "0 to 0.3 eV": 0.33, "0 to 1.5 eV": 0.55}, "shares_at_the_fermi_level_percent": {"Mn 3d": 77, "Ga 4p": 7, "Ge 4p": 6, "C 2p": 4, "Ge 4s": 1, "Ga 4s": 1, "the rest": 5}, "states_at_the_fermi_level_per_eV_per_atom_of_its_element": {"Mn 3d": 0.41, "Ga 4s": 0.014, "Ga 4p": 0.15, "Ge 4s": 0.018, "Ge 4p": 0.12, "C 2p": 0.046}}, "structure": {"cell": {"a": 2.948, "c": 12.013}, "sites": [["Mn", "2g", 0, 0, 0.342], ["Mn", "2h", "1/3", "2/3", 0.1704], ["Ga", "1a", 0, 0, 0], ["Ge", "1d", "1/3", "2/3", 0.5], ["C", "2i", "2/3", "1/3", 0.2526]], "relaxed_in": "r²SCAN", "starting_structure": "a calculated one from the Open Quantum Materials Database"}, "ground_state": {"method": "r²SCAN", "program": "our DFT code", "energy_above_hull_meV_per_atom": 54, "magnetic_order": "ferrimagnetic", "kind_of_order_is_decided_in_this_method": false}, "notes_on_the_results": {"notes": ["Part of Ge 4p lies far down, among the s bands, which pull its lower mark down to −9.2 eV, so that isn't given as a value.", "Within 1.5 eV of the Fermi level the density of states, per eV and atom and averaged over about 0.1 eV, is highest (0.94) at +1.40 eV. Within 1.5 eV of the Fermi level it is lowest (0.25) at +0.05 eV.", "The remaining notes are on the crystal's structure and ground state.", "The magnetic order is undecided, since the lowest states are too close to rank with confidence.", "In its magnetic order, a distortion shifts atoms by up to 0.03 Å, which is averaged out in the structure that is given."]}, "run_times": {"this_property": ["Our DFT code, r²SCAN single point with density of states (8 atoms, 588 k-points, 4,056-point k-mesh for the density of states, spin-polarised): 49 s on 16 vCPUs (AMD EPYC)."]}}